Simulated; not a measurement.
{"formula": "Cs3Cd2Cl4F3", "space_group": "Imm2", "property": "effective masses", "method": {"name": "r²SCAN+rVV10 without spin–orbit coupling or phonons, as the bare bands' conductivity masses, averaged over each edge's carriers at 300 K", "program": "The DFT code and BoltzTraP2 26.3.1", "known_error": "In our tests against HSE06 with spin–orbit coupling, r²SCAN's mean masses were 8% off for the electrons of 12 semiconductors and 13% off for the holes of nine, which were mostly too light."}, "notes": ["A carrier's mass is the harmonic mean over directions.", "The distance to the next band is the least at one k-point, among the states within 0.1 eV of the edge.", "Values are capped at 50 mₑ. A heavier mass is only rough, and the interpolation's noise can make it far too light.", "Coordinates of k are in the reciprocal axes of the conventional cell.", "The remaining notes are on the crystal's structure and ground state.", "The gap of a halide in r²SCAN+rVV10 is typically 25 to 35% too narrow, by our tests."], "structure": {"cell": {"a": 4.504, "b": 26.572, "c": 5.227}, "sites": [["Cs", "2a", 0, 0, 0], ["Cs", "4d", 0, 0.1843, 0.0452], ["Cd", "4d", 0, 0.4157, 0.0436], ["Cl", "4d", 0, 0.3152, 0.0458], ["Cl", "4d", 0, 0.4091, 0.5469], ["F", "2b", 0, 0.5, 0.059], ["F", "4d", 0, 0.082, 0.5504]], "relaxed_in": "r²SCAN+rVV10", "starting_structure": "a calculated one from the Alexandria database"}, "values": {"electron_mass_mₑ": 0.49, "electron_masses_by_direction_mₑ": {"along c": 0.37, "along a": 0.52, "along b": 0.67}, "electron_density_of_states_mass_mₑ": 0.49, "effective_density_of_conduction_states_at_300_K_per_cm3": 8.5e+18, "conduction_bottom_at": "Γ", "distance_to_the_next_conduction_band_eV": 0.85, "hole_mass_mₑ": 1.8, "hole_masses_by_direction_mₑ": {"along c": 0.69, "along a": 5.7, "along b": "over 50"}, "hole_density_of_states_mass_mₑ": 3.5, "effective_density_of_valence_states_at_300_K_per_cm3": 1.6e+20, "valence_top_at": "zone-boundary point k = (0.5, 0, 0.5)", "distance_to_the_next_valence_band_eV": 0.03}, "ground_state": {"method": "r²SCAN+rVV10", "program": "dft", "energy_above_hull_meV_per_atom": 48, "magnetic_order": "none"}, "notes_on_the_results": {"notes": ["Holes, whose edge lies at the zone-boundary point k = (0.5, 0, 0.5): 0.69 mₑ along c, 5.69 along a and 460 along b, with a harmonic mean of 1.83. Their density-of-states mass, with all bands and valleys, is 3.45 mₑ. At the edge's own wavevector, the next band lies 0.04 eV lower. Among the states within 0.1 eV of the edge, that vertical distance falls to about 0.03 eV."]}, "run_times": {"this_property": ["r²SCAN+rVV10 single point with band energies, 5 runs (12 atoms, 35 k-points): from 13 s (bands at 40 k-points) to 67 s (bands at 320 k-points) on 16 vCPUs (Intel Xeon), summing to 3.6 min.", "r²SCAN+rVV10 single point with band energies (12 atoms, 35 k-points, bands at 31 k-points): 28 s on 4 vCPUs (Intel Xeon).", "BoltzTraP2, band interpolation and Boltzmann transport (12 atoms, 8 bands, 483 irreducible k-points): 13 s on 4 vCPUs (Intel Xeon).", "Together these used 60 vCPU-minutes."]}}